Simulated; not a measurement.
{"formula": "RbBiGeS4", "space_group": "P2_1/c", "property": "relaxed structure and ground state", "method": {"name": "BEEF-vdW", "program": "VASP 6.6.1", "in_general": "The crystal is relaxed with density functional theory in VASP, a plane-wave PAW code, using BEEF-vdW, a nonlocal van der Waals functional that was trained on molecules, solids and surfaces, with spin. DFT starts from a learned potential's guess (PET-MAD or PET-OMat) where that lies near the starting structure, and from the starting structure too where the guess goes far. A few collinear magnetic orders are tried wherever a moment survives, and the relaxation keeps the starting symmetry unless such an order lowers it. All this is at 0 K, for perfectly ordered crystals, without zero-point energy, spin–orbit coupling or a Hubbard U. VASP gives the energies, forces and stresses, and our own optimiser moves the atoms and the cell, with the stress corrected for the finite cutoff.", "caveats": ["Spin–orbit coupling, which is left out, may narrow this gap. In our tests on 266 insulators with bismuth, pooled over methods from PBE and r²SCAN to hybrids and G₀W₀, it took 0.45 eV off the gap in the median, and up to 1.7."]}, "structure": {"cell": {"a": 6.795, "b": 7.056, "c": 18.374, "beta": 108.2}, "sites": [["Rb", "4e", 0.2137, 0.2434, 0.4657], ["Bi", "4e", 0.2613, 0.1776, 0.2215], ["Ge", "4e", 0.2949, 0.729, 0.8416], ["S", "4e", 0.0839, 0.7366, 0.4123], ["S", "4e", 0.0961, 0.673, 0.7188], ["S", "4e", 0.4929, 0.5175, 0.1332], ["S", "4e", 0.5016, 0.0141, 0.1458]], "relaxed_in": "BEEF-vdW", "starting_structure": "a measured one from the Crystallography Open Database", "before_relaxation": {"space_group": "P2_1/c", "cell": {"a": 6.586, "b": 6.856, "c": 17.981, "beta": 109.07}, "sites": [["Rb", "4e", 0.2097, 0.2431, 0.4646], ["Bi", "4e", 0.2653, 0.1829, 0.2193], ["Ge", "4e", 0.2988, 0.7263, 0.8437], ["S", "4e", 0.087, 0.7398, 0.4152], ["S", "4e", 0.0954, 0.6712, 0.719], ["S", "4e", 0.4796, 0.521, 0.1309], ["S", "4e", 0.4964, 0.0103, 0.1426]]}}, "values": {"volume_Å3_per_atom": 29.89, "density_g_per_cm3": 3.93, "formation_energy_eV_per_atom": -0.681, "band_gap_eV": 2.13, "least_direct_gap_eV": 2.19, "magnetic_order": "none"}, "measured": ["Measured at 153 K: a = 6.586 Å, b = 6.856 Å, c = 17.981 Å and β = 109.07° (Yao et al., Inorganic Chemistry, 2002; COD 4319064). The relaxed volume is 9.1% larger. In the measured cell, the relaxed fractional coordinates put every atom within 0.09 Å of its measured place."], "notes_on_the_results": {"notes": ["Relaxed RbBiGeS₄: space group P2_1/c, 28 atoms in the primitive cell, 29.89 Å³ per atom, 3.93 g/cm³", "Neighbours: Rb has 8 S at 3.44 to 3.75 Å. Bi has 6 S at 2.71 to 3.42 Å [1 more S at 3.53 Å]. Ge has 4 S at 2.21 to 2.27 Å [GeS₄ tetrahedron, angles 103 to 117°]. S1 has 1 Ge at 2.23 Å, 1 Bi at 2.85 Å (Ge–S–Bi 91°) and 3 Rb (1 at 3.46, 1 at 3.65 and 1 at 3.74 Å). S2 has 1 Ge at 2.27 Å, 2 Bi at 2.71 and 3.14 Å and 1 Rb at 3.44 Å. S3 has 1 Ge at 2.21 Å, 1 Bi at 2.90 Å (Ge–S–Bi 88°) and 2 Rb at 3.48 and 3.58 Å. S4 has 1 Ge at 2.25 Å, 2 Bi at 2.71 and 3.42 Å and 2 Rb at 3.70 and 3.75 Å. The shortest Bi–Ge distance is 3.58 Å.", "Formation energy: −0.681 eV per atom, from bcc Rb (space group Im-3m), rhombohedral Bi (space group R-3m), Ge (space group Fd-3m) and orthorhombic S₈ (space group Fddd).", "Magnetism: no moments survive from a start with parallel spins.", "Band gap (BEEF-vdW): 2.13 eV, indirect, from a point near k = (0.3, 0.17, −0.55) to the zone-boundary point k = (0.5, 0, 0). At their nearest, the two edges' k-points lie 0.26 Å⁻¹ apart. The least direct gap is 2.19 eV, at the zone-boundary point k = (0.5, 0, 0). Spin–orbit coupling, which is left out, may narrow this gap. In our tests on 266 insulators with bismuth, pooled over methods from PBE and r²SCAN to hybrids and G₀W₀, it took 0.45 eV off the gap in the median, and up to 1.7. Here k is in the reciprocal axes of the conventional cell."]}, "run_times": {"this_calculation": ["VASP, BEEF-vdW single point, 2 runs (28 atoms): 3.2 min (9 k-points, spin-polarised, light settings) and 5.1 min (32 k-points) on 32 vCPUs (AMD EPYC).", "The learned potential PET-OMat, finite-difference Hessian to precondition DFT's relaxation (28 atoms): 14 s on 4 vCPUs (AMD EPYC).", "VASP, BEEF-vdW relaxation (28 atoms, 9 k-points, 6 steps): 24 min on 32 vCPUs (AMD EPYC).", "VASP, BEEF-vdW single point with band energies (28 atoms, 12 k-points, bands at 95 k-points): 18 min on 32 vCPUs (AMD EPYC).", "Together these used 27 vCPU-hours."]}}